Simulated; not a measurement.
{"formula": "ThRh4B4", "space_group": "P4_2/nmc", "property": "orbital make-up of the electronic states", "method": {"name": "r²SCAN, with Löwdin's projections of the states", "program": "our DFT code", "known_error": "In our tests on 61 crystals, our DFT code and VASP agreed within 0.05 eV on a centre and 1 point on a share nine times in ten, but another choice of orbitals often changes a share by 10 to 60% of itself, and typically moves a centre by 0.1 eV, or by 0.3 for an early metal's d and 0.7 for a metal's p."}, "notes": ["Our DFT code projects the states on free atoms' orbitals, made orthogonal by Löwdin's method, and our own script averages over energy, so counts and shares are approximate.", "A shell's centre is the mean energy of the middle 80% of its filled states, over all its element's atoms, and its marks are the means around their 10% and 90% points. Its count includes its share of the bonds, so a formally empty shell has one too.", "Energies are from the Fermi level, and states are counted down to −12 eV, or −17 for Th 6d and B 2p. A shell may have gaps between its marks, so its centre is a mean and needn't be a level. Weight in a distant band can pull a mark far out, and the centre too.", "Densities of states are of both spins, and are converged to about 5%, except beside narrow peaks and in dips. Those at the Fermi level are averaged over about 0.1 eV, so beside a steep edge they take in its tail.", "The rest of the states lies in shells that aren't named, such as most elements' outer s, or in no orbital, as between the atoms. Most metals' empty p shells aren't projected on, so their neighbours' counts and shares take in part of that weight.", "The d shell of Th is wide enough to take in part of the neighbours' states, so its weight in the filled states and at the Fermi level can be too high.", "The f shell of Th is empty in the free atom, so its count is mixed in from other states, and its weight in the filled states and at the Fermi level depends much on the projection.", "These states are calculated without spin–orbit coupling, which would split Th 5f and Th 6d."], "structure": {"origin_choice": 2, "cell": {"a": 5.362, "c": 7.549}, "sites": [["Th", "2a", 0.75, 0.25, 0.75], ["Rh", "8g", 0.25, 0.0008, 0.6054], ["B", "8g", 0.25, 0.0827, 0.9028]], "relaxed_in": "r²SCAN", "starting_structure": "a calculated one from the Materials Project"}, "values": {"filled_shells": {"Th 6d": {"electrons_per_atom": 2.5, "centre_eV": -3.81, "lower_mark_eV": -8.8, "upper_mark_eV": -0.7}, "Th 5f": {"electrons_per_atom": 0.6, "centre_eV": -2.75, "lower_mark_eV": -6.2, "upper_mark_eV": -0.5}, "Rh 4d": {"electrons_per_atom": 8.1, "centre_eV": -3.53, "lower_mark_eV": -6.4, "upper_mark_eV": -1.3}, "B 2p": {"electrons_per_atom": 2.4, "centre_eV": -4.58, "lower_mark_eV": -7.8, "upper_mark_eV": -1.1}}, "states_at_the_fermi_level_per_eV_per_atom": 0.35, "mean_states_per_eV_per_atom_in_ranges_from_the_fermi_level": {"−1.5 to 0 eV": 0.42, "−0.3 to 0 eV": 0.48, "0 to 0.3 eV": 0.31, "0 to 1.5 eV": 0.41}, "shares_at_the_fermi_level_percent": {"Rh 4d": 51, "B 2p": 25, "Th 6d": 12, "Th 5f": 4, "the rest": 8}, "states_at_the_fermi_level_per_eV_per_atom_of_its_element": {"Th 6d": 0.37, "Th 5f": 0.12, "Rh 4d": 0.4, "B 2p": 0.2}}, "ground_state": {"method": "r²SCAN", "program": "our DFT code", "energy_above_hull_meV_per_atom": 46, "magnetic_order": "none"}, "notes_on_the_results": {"notes": ["Within 1.5 eV of the Fermi level the density of states, per eV and atom and averaged over about 0.1 eV, is highest (0.86) at the lower end of that range. Within 1.5 eV of the Fermi level it is lowest (0.16) at −1.00 eV."]}, "run_times": {"this_property": ["Our DFT code, r²SCAN single point with density of states (18 atoms, 245 k-points, 1,296-point k-mesh for the density of states): 23 s on 16 vCPUs (AMD EPYC)."]}}